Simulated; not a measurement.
{"material": "amorphous Si₅₉Y₄₁ oxynitride with 29% N", "family": "silicate, aluminate and oxynitride glasses", "design": {"Al": 0, "Mg": 0, "Sr": 0, "La": 0, "Y": 41, "Sc": 0, "Ta": 0, "Ti": 0, "nitrogen": 29}, "nominal_atomic_percent": {"Si": 22.98, "Y": 15.97, "O": 43.35, "N": 17.71}, "method": "A learned potential (a NEP fitted to r²SCAN) cooled 16 melts of about 398 atoms from 3959 K at 7 K/ps in LAMMPS. Anions were kept from pairing in the melts, and any percentage of N in the name is of the anions. The densities and neighbours are the potential's, at 300 K, over the 16 that stayed amorphous. The mean coordination counts the anions around a cation, which lie within 2.1 Å of Si and 3 Å of Y, or 0.1 Å more for nitrogen. The neighbours are counted in the same way. The rest are means over small cells, which the potential quenched faster. r²SCAN in the DFT code relaxed the atoms without spin, in a cell whose volume the potential had set, and HSE06 was run on the result. A gap lies between a cell's highest filled and lowest empty levels at Γ, so tail and defect states count. The formation energy is from the elements' crystals and O₂ and N₂ molecules, with no correction. The quench is many orders of magnitude faster than any real melt's, and the glass has no hydrogen or pores, so a deposited film may be denser or lighter. This composition may crystallise, unmix or lose nitrogen when it is really melted.", "check_against_measurements": {"summary": "This method's density was compared with 56 measurements on bulk silicate, aluminate and oxynitride glasses, of which 23 were new after the potential's last refit. It was 4% low on average and 11% low at worst, in the only glass with Ta, and a change between two glasses was off by 3.7% (root mean square). Only one glass had Ti, and every one with nitrogen also had Mg, Sr, Sc, Y or La. The number density is the same quantity over the known mean mass, so it has the same errors. No deposited film was compared, and nor was any gap, formation energy or coordination number.", "properties": {"density": {"bar": "met", "least_change_taken_as_resolved": "8%"}, "number density": {"bar": "met", "least_change_taken_as_resolved": "8%"}}}, "density_g_per_cm3": {"mean": 3.837, "standard_error": 0.007}, "atoms_per_nm3": {"mean": 76.861, "standard_error": 0.133}, "mean_coordination": {"mean": 5.075, "standard_error": 0.011}, "formation_energy_ev_per_atom": {"mean": -2.705, "standard_error": 0.015}, "r2scan_gap_ev": {"mean": 3.437, "standard_error": 0.152}, "hse06_gap_ev": {"mean": 4.339, "standard_error": 0.15}, "each_glass_density_g_per_cm3": [3.855, 3.837, 3.804, 3.842, 3.818, 3.86, 3.833, 3.834, 3.809, 3.908, 3.827, 3.842, 3.804, 3.83, 3.866, 3.83], "neighbours": {"Si": {"O": {"number": 2.314, "distance_angstrom": 1.654}, "N": {"number": 1.687, "distance_angstrom": 1.72}}, "Y": {"O": {"number": 5.07, "distance_angstrom": 2.383}, "N": {"number": 1.549, "distance_angstrom": 2.498}}}, "small_cells": {"asked": 6, "relaxed": 6, "with_hse06": 6, "whose_relaxation_ended_early": 0, "with_crystalline_order": 0}, "run_times": ["a learned potential's quench at 7 K/ps in LAMMPS, 4 melts to a run, 4 runs (398 atoms): 3,641 to 5,373 s each on 4 vCPUs (AMD EPYC, Intel Xeon).", "a learned potential's quench of 6 small cells in LAMMPS (82 atoms): 264 s on 4 vCPUs (AMD EPYC).", "r²SCAN relaxation, 6 runs (80 to 82 atoms): 18 to 67 s each on 16 vCPUs (AMD EPYC, Intel Xeon).", "r²SCAN single point, 6 runs (80 to 82 atoms): 5 to 12 s each on 16 vCPUs (AMD EPYC, Intel Xeon).", "HSE06 single point, 6 runs (80 to 82 atoms): 13 to 27 s each on 16 vCPUs (AMD EPYC, Intel Xeon)."]}